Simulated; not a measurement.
{"step": "CHCHC* → CCHC* + H*", "face": "TiSi(210)", "about": "Part of a network of reactions for the thermal atomic layer deposition of TiSi on itself. The slab was cut from the crystal at rev-vdW-DF2's lattice (a = 6.520, b = 3.632, c = 4.994 Å), and is 8.2 Å thick, with its lowest 56% of atoms held and Si outermost. In rev-vdW-DF2 it had the lowest surface energy of 38 endings of 9 low-index faces that aren't polar, each in its smallest cell, at chemical potentials midway between those of the film's equilibria with its two neighbouring solids. In rev-vdW-DF2's tests of this slab with Cl, CO and an adatom, a finer k-mesh than the energies' moved an energy of adsorption by up to 0.005 eV (0.3%), a wider cell (where the site was the same) by 0.006 eV (0.4%), and more held layers by 0.03 eV (1.6%), where the percentages are of those energies' mean size.", "method": "Plane-wave PAW DFT in our DFT code. rev-vdW-DF2 made the structures and vibrations, from starts that learned potentials proposed, and r²SCAN+rVV10, optB88-vdW and RPBE are single points on those structures. optB88-vdW is close kin to rev-vdW-DF2, so their agreement shows little, and RPBE has no dispersion, so it binds large fragments too weakly. A star marks what is adsorbed. Each fragment is alone in its cell on a clean face, where a film that grows is crowded and rough. Energies are electronic, with no zero-point energy unless they say so. The slab is Ti32Si32, with its lowest 36 atoms held, in a cell of 0.97 nm² by 25 Å, with a dipole correction. Its k-mesh is 2×2 shifted for structures and 3×3 shifted for energies, which are extrapolated from a Gaussian smearing of 0.2 eV. Each energy had a search for lower electronic states. rev-vdW-DF2's also tested for a magnet, and the other methods have spin only where it found one. Wavenumbers are with the slab held still, so by the reduced mass the stretch of a bond to one of its atoms is too low, by up to about half where that atom is much the lighter. Reactants and products are each at their lowest found, and apart, from runs that aren't among those timed here. Atoms count as bonded within 1.22 times the sum of their covalent radii plus 0.1 Å, and hollows of different stacking aren't told apart.", "search": "The learned potential PET-MAD began 18 scans and 40 guesses with the bonds half made, and refined the lowest, which it also tried at 24 other places. Another learned potential climbed from 32 copies of the lowest tops. DFT tried 2 of the lowest paths, and a lower one may exist. Moves between sites and conformers are taken to be faster than the step. One calculator jumped between all these structures, which is the likely cause of any warning on its trajectory's energy.", "known_errors": ["Against 15 barriers of small molecules on Ru, Rh, Ir and NiAl, derived from measurements (three are those of functionals that match molecular beams, one of them RPBE), the mean absolute error was 0.41 eV (46% of the mean size) in rev-vdW-DF2, 0.50 (55%) in r²SCAN+rVV10, 0.35 (39%) in optB88-vdW and 0.16 (18%) in RPBE. On average rev-vdW-DF2 put the 7 from the gas 0.56 eV (77%) too low, the 5 splittings on the surface 0.29 eV (31%) too low and the 3 recombinations 0.28 eV (22%) too high. In rev-vdW-DF2, 29 differences between them of over 0.2 eV (0.87 on average) were 58% off, and 86% had the right sign. So rev-vdW-DF2 missed our pass mark (0.2 eV and 25%, with differences under 50% off and 85% right in sign). RPBE met it. Trends between faces are barely tested. No measured case had a halogen, a precursor or a large ligand, or was on Mo or a silicide.", "A random 162 steps were searched again on PET-MAD alone, about three times as hard and from another seed. In rev-vdW-DF2 its top was over 0.1 eV lower (about 14% of a typical barrier) in 24, and that much higher in 11. Only 10 of the lower ones were converged saddles that lead to the products, and those were at most 0.5 eV lower.", "As a test of the program alone, VASP made r²SCAN+rVV10 single points on the same structures for 1099 steps of smaller fragments without spin. Its barriers differed from our DFT code's by a mean 0.004 eV (0.6% of their mean size), and by at most 0.03."], "outcome": "The top is a saddle that was converged on DFT's forces, with a negative curvature along its mode. DFT relaxations from its two sides gave the structures before and after it. Those could stop at 0.05 eV/Å, so either may be a shelf and no true minimum.", "top_above_the_reactants_eV": {"rev-vdW-DF2": 1.13, "r²SCAN+rVV10": 1.22, "optB88-vdW": 1.19, "RPBE": 1.13, "range": "0.09 eV, 8% of their mean size (0.09 eV without RPBE)"}, "reaction_energy_eV": {"rev-vdW-DF2": 0.49, "r²SCAN+rVV10": 0.54, "optB88-vdW": 0.53, "RPBE": 0.56, "range": "0.07 eV, 13% of their mean size (0.05 eV without RPBE)", "signs": "agree"}, "rates": {"about": "By transition-state theory, at kT/h over the highest in free energy of the top and the two sides, with no tunnelling, diffusion or count of equivalent paths. Where two fragments meet, a constant is per site, and is to be multiplied by both coverages. The adsorbate's atoms vibrate harmonically on a rigid slab, with imaginary modes and those under 50 cm⁻¹ raised to that, which understates the entropy of what is loosely bound.", "°C": [200, 300, 400], "forward": {"rev-vdW-DF2_zero_point_change_to_the_top_eV": -0.16, "rev-vdW-DF2_prefactor_over_the_top_at_300_°C_per_s": "1.1e+13", "log10_rate_constant_per_s": {"rev-vdW-DF2": [2.7, 4.6, 5.9], "r²SCAN+rVV10": [1.7, 3.7, 5.2], "optB88-vdW": [2.0, 4.0, 5.4], "RPBE": [2.7, 4.6, 5.9], "range": [1.0, 0.9, 0.7], "range_without_RPBE": [1.0, 0.9, 0.7]}}, "backward": {"rev-vdW-DF2_zero_point_change_to_the_top_eV": -0.04, "rev-vdW-DF2_prefactor_over_the_top_at_300_°C_per_s": "8.8e+12", "log10_rate_constant_per_s": {"rev-vdW-DF2": [6.5, 7.7, 8.5], "r²SCAN+rVV10": [6.1, 7.3, 8.2], "optB88-vdW": [6.2, 7.5, 8.3], "RPBE": [7.2, 8.2, 9.0], "range": [1.1, 0.9, 0.8], "range_without_RPBE": [0.4, 0.4, 0.3]}}}, "in_rev-vdW-DF2": {"apart": {"CHCHC*": "C to 1 Si and 2 Ti (×2); C to 1 Ti", "CCHC*": "C to 1 Si and 2 Ti (×2); C to 1 Ti", "H*": "H to 1 Si and 2 Ti"}, "along_the_path": {"before": {"eV_against_the_top_on_the_structures_mesh": -0.51, "parting_C4–H5_Å": 1.14, "bonded": "C to 1 Si and 2 Ti (×2); C to 1 Ti; H to 1 Ti"}, "top": {"eV_against_the_top_on_the_structures_mesh": 0.0, "parting_C4–H5_Å": 1.63, "bonded": "C to 1 Si and 2 Ti (×2); C to 1 Ti; H to 1 Ti"}, "after": {"eV_against_the_top_on_the_structures_mesh": -0.35, "parting_C4–H5_Å": 2.6, "bonded": "C to 1 Si and 2 Ti (×2); C to 1 Ti; H to 1 Si and 1 Ti"}}, "at_the_top": {"bonds_to_the_slab_Å": {"C1–Si(s)": [1.98], "C1–Ti(s)": [2.02, 2.17], "C2–Ti(s)": [2.27], "C4–Ti(s)": [2.02, 2.2], "C4–Si(s)": [2.09], "H5–Ti(s)": [1.8]}, "own_bonds_Å": {"C1–C2": 1.43, "C2–H3": 1.1, "C2–C4": 1.43}, "bader_charge_e": -2.38, "bader_charges_e": {"C1": -1.2, "C2": -0.09, "H3": 0.05, "C4": -0.96, "H5": -0.18}, "work_function_eV": {"clean": 4.59, "with_it": 4.51}, "d_band_centre_of_the_bonded_atoms_when_clean_eV": 1.03, "largest_move_of_a_slab_atom_Å": 0.32, "wavenumbers_cm-1": "1022i 216 294 387 420 448 488 619 648 797 1145 1161 1240 1501 2988", "structure_Å": "C1 0.00 0.00 0.79; C2 -0.26 1.25 1.43; H3 0.40 1.64 2.21; C4 -1.27 2.09 0.87; H5 -2.79 1.52 0.99; Ti(s) 0.00 1.46 -0.81; Ti(s) -0.58 -1.58 -0.33; Si(s) 1.76 -0.61 0.12; Ti(s) -2.77 2.74 -0.33; Si(s) -0.55 3.88 0.05"}}, "run_times": ["a search for a fragment's poses with the learned potential PET-MAD (69 atoms): 421 s on 16 vCPUs (Intel Xeon).", "a search for a step's saddles with the learned potential PET-MAD (69 atoms): 524 s on 16 vCPUs (Intel Xeon).", "rev-vdW-DF2 search for a saddle and its ends in our DFT code, with the learned potential PET-MAD choosing the steps (69 atoms): 314 s on 16 vCPUs (AMD EPYC).", "rev-vdW-DF2 relaxation of a slab in our DFT code (64 atoms): 52 s on 16 vCPUs (Intel Xeon).", "rev-vdW-DF2 single point on a slab in our DFT code, with a search for lower electronic states, 3 runs (64 to 69 atoms): 60 to 270 s each on 16 vCPUs (AMD EPYC, Intel Xeon).", "r²SCAN+rVV10 single point on a slab in our DFT code, with a search for lower electronic states, 2 runs (64 to 69 atoms): 130 to 346 s each on 16 vCPUs (AMD EPYC, Intel Xeon).", "optB88-vdW single point on a slab in our DFT code, with a search for lower electronic states, 2 runs (64 to 69 atoms): 45 to 72 s each on 16 vCPUs (Intel Xeon).", "RPBE single point on a slab in our DFT code, with a search for lower electronic states, 2 runs (64 to 69 atoms): 32 to 35 s each on 16 vCPUs (Intel Xeon).", "searches for saddles and their ends with a learned potential, and not DFT (69 atoms): 8 s on one shared H100.", "rev-vdW-DF2 force constants of an adsorbate by finite differences in our DFT code (69 atoms): 288 s on 16 vCPUs (AMD EPYC)."]}